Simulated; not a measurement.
{"formula": "LaS", "space_group": "Fm-3m", "property": "the elastic constants, and the bulk, shear and Young's moduli, in a hybrid", "method": {"name": "small strains in a hybrid, starting from the crystal as relaxed in B3LYP", "program": "dft", "run_in": "B3LYP", "as_run": ["The DFT code strained the relaxed crystal in B3LYP. Its stresses are corrected for a coarse k-mesh by runs of r²SCAN. r²SCAN has next to no gap there, so that correction is rough. With unscreened exchange a metal's shear constants may be further off."], "in_general": "The crystal is strained slightly along each independent direction, in the hybrid that relaxed it and its own magnetic order. Each cell's atoms are relaxed on a coarse k-mesh, and r²SCAN's change of stress on a fine one corrects for that, except in a magnetic or correlated insulator, or where a strain nearly closes r²SCAN's gap. The moduli are Hill's means at 0 K. The DFT code relaxes the crystal and each strained cell's atoms, and gives the stresses. Our own scripts combine them and fit the constants."}, "caution": "Some of these results are doubtful; see the notes after them.", "structure": {"cell": {"a": 5.949}, "sites": [["La", "4a", 0, 0, 0], ["S", "4b", 0.5, 0.5, 0.5]], "relaxed_in": "B3LYP", "starting_structure": "a measured one from the Crystallography Open Database"}, "values": {"bulk_modulus_in_GPa": 79, "shear_modulus_in_GPa": 38, "Young's_modulus_in_GPa": 98}, "notes_on_the_results": {"notes": ["The DFT code strained the relaxed crystal in B3LYP. Its stresses are corrected for a coarse k-mesh by runs of r²SCAN. r²SCAN has next to no gap there, so that correction is rough. With unscreened exchange a metal's shear constants may be further off.", "Elastic constants in GPa (atoms relaxed under strains of about 2%): C₁₁ = 176, C₁₂ = 29.8, C₄₄ = 23.7.", "A polycrystal, by Hill's mean: bulk modulus 78.5 GPa, shear modulus 38.0 GPa, Young's modulus 98.2 GPa, Poisson's ratio 0.29.", "With 1,331 k-points on the coarse mesh in place of 1,024, the bulk and shear moduli are 78.5 and 39.3 GPa, and single strains' stiffnesses move by up to 6%.", "Held at the hybrid's lattice and not its own, and with its atoms relaxed, r²SCAN gives a bulk modulus of 73.7 GPa and a shear modulus of 39.1 GPa."], "on_the_method": {"caveats": ["With 1,331 k-points on the coarse mesh in place of 1,024, the bulk and shear moduli are 78.5 and 39.3 GPa, and single strains' stiffnesses move by up to 6%."]}}, "run_times": {"this_calculation": ["r²SCAN relaxation in a fixed cell for the elastic constants (2 atoms, 20×20×20 k-mesh, 1 step): 5 s on 4 vCPUs (AMD EPYC).", "r²SCAN relaxation in a fixed cell for the elastic constants, 2 runs (2 atoms, 20×20×20 k-mesh, 1 step): 9 to 10 s each on 16 vCPUs.", "B3LYP relaxation in a fixed cell for the elastic constants, 2 runs (2 atoms, 1,024 k-points, 1 step): 48 to 56 s each on 16 vCPUs (Intel Xeon).", "r²SCAN single point for the elastic constants, 6 runs (2 atoms): from 2 s (1,024 k-points) to 26 s (20×20×20 k-mesh) on 4 vCPUs, summing to 59 s.", "B3LYP single point for the elastic constants, 2 runs (2 atoms, 11×11×11 k-mesh): 97 s to 1.9 min each on 16 vCPUs.", "Together these used 94 vCPU-minutes."]}}